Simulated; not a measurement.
{"formula": "ZrRuPdAl", "space_group": "F-43m", "property": "relaxed structure and formation energy", "method": {"name": "r²SCAN", "program": "dft", "known_error": "On alloys and other crystals with few anions or none in our tests, it missed measured formation enthalpies by 0.05 eV per atom and volumes by 1.5% on average. Its competing phases and elements may have used any of our builds. Put on one zero, their energies agreed within 0.13 meV per atom in nine of ten, but about one magnetic run in fifty ended in another state."}, "notes": ["A learned potential took the relaxation's first steps, and DFT finished it. No distortion of lower symmetry was looked for, except any that an order of spins or orbitals brings, so the crystal may be unstable against one.", "The hull is built from a list of measured and predicted phases of these elements, in the same method. Most of those were relaxed by a learned potential and then loosely by DFT, which in a few left the potential's cell as it was.", "In our tests the cohesive energies of 22 transition metals missed by 0.4 eV per atom on average, and a compound carries its elements' errors in proportion.", "The states at the Fermi level are averaged over about 0.1 eV.", "Our list of phases has no other structure of this formula, so none was compared."], "caution": "Some of these results are doubtful; see the notes after them.", "structure": {"cell": {"a": 6.337}, "sites": [["Zr", "4a", 0, 0, 0], ["Ru", "4c", 0.25, 0.25, 0.25], ["Pd", "4d", 0.75, 0.75, 0.75], ["Al", "4b", 0.5, 0.5, 0.5]], "relaxed_in": "r²SCAN", "before_relaxation": {"source": "a calculated one from the Alexandria database", "space_group": "F-43m", "cell": {"a": 6.383}, "sites": [["Zr", "4a", 0, 0, 0], ["Ru", "4c", 0.25, 0.25, 0.25], ["Pd", "4d", 0.75, 0.75, 0.75], ["Al", "4b", 0.5, 0.5, 0.5]]}}, "values": {"formation_energy_eV_per_atom": -0.754, "energy_above_hull_meV_per_atom": 72, "cohesive_energy_eV_per_atom": 5.67, "band_gap_eV": 0.0, "states_at_fermi_level_per_eV_per_atom": 0.66, "unenhanced_sommerfeld_coefficient_mJ_per_K2_per_mol_of_atoms": 1.56, "density_g_per_cm3": 8.5, "volume_Å3_per_atom": 15.91, "magnetic_order": "none", "dimensions_of_bonding": 3, "is_polar": false, "nearest_neighbours_Å": {"Ru–Al": 2.74, "Zr–Pd": 2.74, "Zr–Ru": 2.74}, "neighbours": {"Zr": "4 Ru at 2.74 Å, 4 Pd at 2.74 Å and 6 Al at 3.17 Å", "Ru": "4 Al at 2.74 Å, 4 Zr at 2.74 Å and 6 Pd at 3.17 Å", "Pd": "4 Zr at 2.74 Å, 4 Al at 2.74 Å and 6 Ru at 3.17 Å", "Al": "4 Ru at 2.74 Å, 4 Pd at 2.74 Å and 6 Zr at 3.17 Å"}, "lowest_mixture_of_other_formulas": [{"formula": "ZrRu", "space_group": "Pm-3m", "share_of_atoms": 0.339, "formation_energy_eV_per_atom": -0.72, "structure_is_from": "the Materials Project"}, {"formula": "RuPdAl2", "space_group": "P4/mmm", "share_of_atoms": 0.321, "formation_energy_eV_per_atom": -0.903, "structure_is_from": "Alexandria"}, {"formula": "Zr6Pd16Al7", "space_group": "Fm-3m", "share_of_atoms": 0.259, "formation_energy_eV_per_atom": -0.877, "structure_is_by_analogy": true}, {"formula": "ZrPdAl", "space_group": "P-62c", "share_of_atoms": 0.08, "formation_energy_eV_per_atom": -0.801, "structure_is_by_analogy": true}], "energy_above_that_mixture_meV_per_atom": 72}, "notes_on_the_results": {"notes": ["In a separate calculation of its elastic constants at 0 K, a strain lowered the structure's energy, so it came out mechanically unstable. These values are for it undistorted.", "The formation energy is relative to ω-Zr (lower in r²SCAN than its usual form), hcp Ru, fcc Pd (ferromagnetic in r²SCAN, unlike the real metal; the moments lower that metal by about 10 meV per Pd atom) and fcc Al.", "No lower state came from starting with parallel or opposed spins."]}, "run_times": {"relaxation_and_ground_state": ["The learned potential PET-MAD, first guess at the structure, which DFT may not use (4 atoms): 12 s on 4 vCPUs (AMD EPYC).", "r²SCAN single point, 12 runs: from 6 s (4 atoms, 5×5×5 k-mesh, spin-polarised) to 26 s (8 atoms, 256 k-points, spin-polarised, light settings) on 4 vCPUs (Intel Xeon), summing to 2.4 min.", "r²SCAN relaxation, 2 runs (4 atoms): 9 s (9×9×9 k-mesh, 5 steps) and 19 s (15×15×15 k-mesh, 2 steps) on 4 vCPUs (Intel Xeon).", "r²SCAN single point with band energies (4 atoms, 9×9×9 k-mesh, bands at 132 k-points): 9 s on 4 vCPUs (Intel Xeon).", "Together these used 13 vCPU-minutes."]}}